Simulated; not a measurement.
{"formula": "Mn7SiO12", "space_group": "I4_1/acd", "property": "the thermal expansion, the Grüneisen parameter, and the volume and bulk modulus when warm", "method": {"name": "quasi-harmonic phonons, starting from the crystal as relaxed in r²SCAN+U (U = 1.7 eV on Mn)", "program": "The DFT code; the learned potential PET-OMat", "settings": {"functional": "r2SCAN+U", "axes": false}, "run_in": "r²SCAN+U", "by_quantity": ["bulk modulus: r²SCAN+U, Reuss's bound at 300 K", "Grüneisen parameter: r²SCAN+U, quasi-harmonic to first order, at 300 K", "heat capacity: r²SCAN+U, quasi-harmonic to first order, at constant pressure, with the electrons' part, if any, at 300 K", "linear thermal expansion: r²SCAN+U, quasi-harmonic to first order, at 300 K; a mean over directions", "mean linear thermal expansion: r²SCAN+U, quasi-harmonic to first order; a mean over directions"], "in_general": "Phonons at a few wavevectors are calculated with the crystal pulled and pushed, after relaxing it in the chosen functional. Grüneisen's relation gives the expansion, at the volume of 0 K. Further anharmonicity and magnetic disorder are left out. For 50 simple crystals at 300 K, PBEsol and r²SCAN were typically 5–10% off measurement, and one time in ten a quarter off (Adachi, 2009; Corruccini and Gniewek, 1961; others). The DFT code gives the forces and stresses. Our own scripts take the compliance and the phonons by finite differences, and sum over the modes. Learned potentials, on structures that they relaxed, usually guide the choice of wavevectors and swelling.", "caveats": ["Learned potentials only chose its wavevectors and screened its stability.", "This first-order formula was chosen here over the full quasi-harmonic one because it matched measured expansions better, and this crystal may have been among those compared."]}, "structure": {"origin_choice": 2, "cell": {"a": 9.469, "c": 18.76}, "sites": [["Mn", "8b", 0, 0.25, 0.125], ["Mn", "16c", 0, 0, 0], ["Mn", "16e", 0.0344, 0, 0.25], ["Mn", "16f", 0.2326, 0.4826, 0.125], ["Si", "8a", 0, 0.25, 0.375], ["O", "32g", 0.0791, 0.1351, 0.9249], ["O", "32g", 0.1049, 0.1022, 0.6953], ["O", "32g", 0.144, 0.0738, 0.057]], "relaxed_in": "r²SCAN+U (U = 1.7 eV on Mn)", "starting_structure": "a measured one from the Crystallography Open Database"}, "values": {"mean_linear_thermal_expansion_at_300_K_by_r²SCAN+U_in_10⁻⁶/K": 7.7, "mean_linear_thermal_expansion_from_300_to_1000_K_by_r²SCAN+U_in_10⁻⁶/K": 9.2, "mean_Grüneisen_parameter_at_300_K_by_r²SCAN+U": 1.41, "thermal_pressure_coefficient_at_300_K_by_r²SCAN+U_in_MPa/K": 4.1, "Reuss_bulk_modulus_at_300_K_by_r²SCAN+U_in_GPa": "174.0 (and 182.5 at 0 K without vibrations)", "heat_capacity_at_constant_pressure_at_300_K_by_r²SCAN+U_in_J/(K·mol_of_atoms)": 18.8, "volume_at_300_K_with_vibrations_by_r²SCAN+U_in_Å³_per_atom": "10.64 (and 10.51 without them)", "mean_linear_thermal_expansion_at_300_K_in_the_full_quasi-harmonic_approximation_by_r²SCAN+U_in_10⁻⁶/K": 8.0, "share_of_the_positive_part_of_the_expansion_at_300_K_that_modes_with_a_negative_Grüneisen_parameter_cancel_by_r²SCAN+U_in_%": 0}, "notes_on_the_results": {"notes": ["Thermal expansion, quasi-harmonic to first order, in the DFT code with r²SCAN+U. The phonons are frozen waves at one special wavevector, in a supercell of 160 atoms, with the crystal pulled and pushed by up to 0.8%. The wavevectors were chosen by the learned potential PET-OMat, which gives 8.9 × 10⁻⁶/K for the mean coefficient, on a structure that the potential relaxed and DFT didn't. In our tests on smaller cells such a set typically missed a denser one's mean coefficient by 1%, and one time in ten by 4%.", "At 300 K the mean linear coefficient is 7.7 × 10⁻⁶/K. The mean coefficient is 3.2 at 100 K, 6.1 at 200 K, 8.6 at 400 K, 9.0 at 500 K, 9.5 at 700 K, 9.8 at 1000 K and 9.9 at 1300 K, and averages 9.2 from 300 to 1000 K. The modes and the stiffness are kept as at 0 K, so a real crystal's coefficient usually rises further when hot.", "At 300 K the coefficient is the mean Grüneisen parameter, 1.41, times the heat capacity, 2.92 J/(K cm³), over three times the bulk modulus, 176.9 GPa by Reuss's bound, all at the volume that zero-point motion gives at 0 K. The first two multiply to the thermal pressure coefficient, by which the pressure rises at fixed volume: 4.10 MPa/K. The full quasi-harmonic approximation, which lets the crystal soften as it swells and here, as a simplification, takes each frequency as a straight line in the strain, gives 8.0 × 10⁻⁶/K, and in insulators tends to overshoot.", "The lowest third of the modes, at 179 cm⁻¹ on average and with 63% of their kinetic energy on Mn, have a Grüneisen parameter of 1.63, and add 3.7 × 10⁻⁶/K to the mean coefficient. For the middle third (350 cm⁻¹, 66% on O) those are 1.20 and 2.3, and for the highest (624 cm⁻¹, 80% on O) 1.31 and 1.6. In our test, a finer set of wavevectors typically moved such a parameter by under 0.1, but by up to 0.4, and a frequency by up to 6%. No mode at these wavevectors has a negative Grüneisen parameter.", "Zero-point motion changes the static crystal's volume by +0.78%, and warming to 300 K by a further +0.39%, which makes 10.64 Å³ per atom. That takes the bulk modulus from the static crystal's 182.5 GPa to 174.0. The heat capacity at 300 K is 18.6 J/(K·mol of atoms) at constant volume, and 18.8 at constant pressure.", "The calculated modes' frequencies follow, in cm⁻¹ at the volume of 0 K, with each one's Grüneisen parameter under an even pressure in brackets. At the zone-boundary point q = (0, 0, 1): 2 × 52 (4.75), 2 × 74 (1.38), 2 × 79 (4.71), 2 × 92 (4.55), 2 × 102 (2.37), 2 × 125 (2.16), 2 × 126 (0.89), 2 × 132 (1.31), 2 × 144 (1.15), 2 × 145 (1.30), 2 × 149 (0.71), 2 × 161 (1.00), 2 × 165 (1.56), 2 × 166 (1.02), 2 × 169 (1.12), 2 × 171 (1.05), 2 × 171 (0.63), 2 × 174 (2.88), 2 × 176 (1.41), 2 × 177 (1.44), 2 × 185 (1.03), 2 × 185 (1.05), 2 × 195 (1.32), 2 × 199 (2.19), 2 × 199 (1.64), 2 × 200 (1.40), 2 × 208 (1.51), 2 × 217 (0.67), 2 × 220 (1.26), 2 × 229 (1.04), 2 × 231 (1.77), 2 × 231 (1.29), 2 × 232 (2.15), 2 × 233 (1.18), 2 × 236 (0.86), 2 × 241 (1.93), 2 × 244 (1.03), 2 × 245 (1.05), 2 × 248 (1.71), 2 × 249 (1.10), 2 × 257 (1.51), 2 × 259 (1.80), 2 × 263 (1.44), 2 × 272 (0.89), 2 × 286 (1.52), 2 × 287 (0.75), 2 × 292 (1.11), 2 × 294 (1.25), 2 × 296 (0.88), 2 × 307 (1.10), 2 × 307 (1.27), 2 × 311 (1.70), 2 × 311 (1.01), 2 × 317 (1.06), 2 × 321 (1.25), 2 × 326 (1.43), 2 × 329 (0.97), 2 × 331 (1.10), 2 × 332 (1.08), 2 × 344 (1.27), 2 × 349 (1.00), 2 × 354 (1.35), 2 × 358 (1.22), 2 × 362 (1.37), 2 × 365 (1.35), 2 × 375 (1.31), 2 × 383 (1.54), 2 × 384 (1.27), 2 × 398 (1.24), 2 × 404 (1.14), 2 × 405 (0.90), 2 × 413 (1.10), 2 × 413 (1.05), 2 × 419 (1.32), 2 × 423 (1.23), 2 × 428 (0.96), 2 × 429 (1.14), 2 × 431 (0.75), 2 × 436 (1.03), 2 × 445 (1.28), 2 × 447 (1.28), 2 × 452 (1.19), 2 × 457 (1.03), 2 × 458 (1.36), 2 × 470 (1.37), 2 × 475 (1.35), 2 × 479 (1.18), 2 × 487 (1.38), 2 × 496 (1.13), 2 × 500 (1.39), 2 × 508 (1.39), 2 × 510 (0.67), 2 × 516 (0.53), 2 × 520 (1.59), 2 × 531 (0.64), 2 × 542 (0.64), 2 × 547 (1.31), 2 × 547 (0.95), 2 × 561 (1.59), 2 × 563 (1.50), 2 × 564 (1.71), 2 × 574 (1.61), 2 × 576 (1.58), 2 × 583 (1.60), 2 × 613 (1.70), 2 × 627 (1.70), 2 × 636 (1.64), 2 × 647 (1.75), 2 × 658 (1.78), 2 × 666 (1.77), 2 × 667 (1.74), 2 × 676 (1.70), 2 × 893 (0.91), 2 × 894 (0.91), 2 × 933 (1.10), 2 × 934 (1.09), 2 × 938 (1.11), 2 × 939 (1.08), 2 × 944 (1.12), 2 × 950 (1.06). Here q is in the reciprocal axes of the conventional cell.", "In DFT the crystal is stable at the wavevectors that were calculated, near the volume that zero-point motion gives it, and hasn't been tested elsewhere. It is stable throughout the zone in the learned potential PET-OMat, on a structure that the potential relaxed and DFT didn't. Left out are defects, melting and other changes of phase, and any anharmonicity beyond the modes' shift with strain. The spins keep their order at 0 K, so what its loss does to the volume, which makes Invar and other magnets shrink, is left out too."], "on_the_method": {"caveats": ["The wavevectors were chosen by the learned potential PET-OMat, which gives 8.9 × 10⁻⁶/K for the mean coefficient, on a structure that the potential relaxed and DFT didn't. In our tests on smaller cells such a set typically missed a denser one's mean coefficient by 1%, and one time in ten by 4%.", "For the middle third (350 cm⁻¹, 66% on O) those are 1.20 and 2.3, and for the highest (624 cm⁻¹, 80% on O) 1.31 and 1.6. In our test, a finer set of wavevectors typically moved such a parameter by under 0.1, but by up to 0.4, and a frequency by up to 6%."]}}, "run_times": {"this_calculation": ["The learned potential PET-OMat, relaxation, and quasi-harmonic phonons in supercells (80-atom unit cell): 4.1 min on 16 vCPUs (AMD EPYC).", "r²SCAN+U single point, 30 runs (80 atoms, 75 k-points, spin-polarised): 50 s to 2.7 min each on 16 vCPUs, summing to 53 min.", "r²SCAN+U single point, 32 runs (160 atoms, 36 k-points, spin-polarised): 7.6 to 29 min each on 32 vCPUs, summing to 6.7 h.", "Together these used 229 vCPU-hours."]}}